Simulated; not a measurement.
{"formula": "La5Ge2Sb", "space_group": "I4/mcm", "property": "Mössbauer parameters", "of": {"nucleus": "121Sb"}, "method": {"name": "r²SCAN", "program": "dft", "known_error": "In our tests its isomer shifts missed 16 measured ones by 0.5 mm/s on average, and its quadrupole couplings missed 83 measured ones of various elements, three of them Sb's, by 10% in the median."}, "notes": ["The parameters are for atoms at rest. Velocities are for the γ ray of 37.13 keV. The coupling is eQVzz, for the ground level's tabulated quadrupole moment Q of −543 mb (Stone, IAEA, INDC(NDS)-0833, 2021).", "The hyperfine field rests on the calculated magnetic order, leaves out its orbital and dipolar parts, and isn't given as a value. At Sb in Pd₂MnSb it was 15% too large (Phys. Rev. C 13, OSTI 7362589).", "The isomer shift is against InSb, from the density at the nucleus by a straight line that is fitted to the measured shifts of 16 sites. In our tests that line put InSb itself at +0.47 mm/s, and not at zero. How well it ranks similar crystals hasn't been tested.", "Spin–orbit coupling is left out, which can move the gradients at and beside Sb. In our tests it moved some heavy elements' by next to nothing, and Bi's in Bi₂Se₃ by over half.", "The gradients are those of the magnetic state, whose order, uneven filling of the orbitals or slight distortion can give a site a gradient or an asymmetry that the structure's symmetry forbids.", "The remaining notes are on the crystal's structure and ground state.", "r²SCAN can give a metal moments that are too large, or that the real one lacks, and can choose the wrong order."], "structure": {"cell": {"a": 8.345, "c": 14.344}, "sites": [["La", "4c", 0, 0, 0], ["La", "16l", 0.1561, 0.6561, 0.1412], ["Ge", "8h", 0.3512, 0.8512, 0], ["Sb", "4a", 0, 0, 0.25]], "relaxed_in": "r²SCAN", "starting_structure": "a calculated one from the Alexandria database"}, "values": {"sites": {"Sb": {"isomer_shift_mm_per_s": 1.36, "quadrupole_coupling_mm_per_s": -0.31, "Vzz_1e21_V_per_m2": 0.71, "asymmetry": 0, "Vzz_axis": "along c (towards a neighbouring La)", "contact_hyperfine_field_T": null}}}, "ground_state": {"method": "r²SCAN", "program": "dft", "energy_above_hull_meV_per_atom": 25, "magnetic_order": "ferromagnetic"}, "notes_on_the_results": {"notes": ["At Sb the calculation gives a contact hyperfine field of −0.4 T, counted as positive along the crystal's net spin moment.", "By Löwdin's projections, Sb's valence shell holds 1.55 s and 3.87 p electrons, of which the p orbital along the axis of Vzz holds 1.28 electrons, and the two across it 1.29 each on average. These counts move charge from anions to cations, so they compare only between sites with like neighbours, and to about 0.03 electron. In our tests an imbalance of under 0.2 electron followed the gradient poorly. In a few test crystals an s electron was worth about −19 mm/s of shift, and a p electron +1."]}, "run_times": {"this_property": ["r²SCAN single point with electric field gradients, 2 runs (16 atoms, spin-polarised): 53 s (200 k-points) and 91 s (432 k-points) on 16 vCPUs (AMD EPYC).", "r²SCAN single point (16 atoms, 200 k-points, spin-polarised): 60 s on 16 vCPUs (AMD EPYC).", "Together these used 54 vCPU-minutes."]}}